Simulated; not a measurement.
{"formula": "Co4AmO8", "space_group": "C2/m", "property": "band gap", "method": {"name": "HSE06, without phonons or spin–orbit coupling", "program": "our DFT code", "known_error": "We have no test on such magnets, and in our tests on four magnetic dioxides of actinides HSE06 missed the measured gap by 0.3 eV on average."}, "notes": ["The least direct gap is taken within one spin.", "With americium this gap may depend on the code: in our one test, of its diiodide, VASP's was 0.4 eV narrower than our DFT code's.", "If this gap lies between the filled and the empty d levels of Co, HSE06 may overstate it, since in pyrite it sets such levels over 1 eV farther apart than GW does (Zhang and Jiang, 2021, Front. Chem. 9, 747972).", "HSE06's band edges were sought on its k-mesh, at points where the ground state's bands lie at or near their edges, and where its own levels pointed to a narrower gap. So a place that symmetry doesn't fix is usually taken from those bands, and is only rough.", "HSE06 with spin–orbit coupling isn't set up here for magnets.", "Spin–orbit coupling, which is left out, splits a partly filled f shell, and may change this gap markedly.", "Coordinates of k are in the reciprocal axes of the conventional cell.", "The remaining notes are on the crystal's structure and ground state.", "Nearly all the compounds of Am from which the hull is built are copies of like elements' compounds, so a missing competing phase is likelier than usual.", "A partly filled 5f shell has several states in r²SCAN, and a calculation can end in one that is up to 0.1 eV per atom above the lowest, with another gap and another ranking of the magnetic orders. In our tests against measurement, r²SCAN bound trivalent americium too weakly, by about 0.8 eV for each Am atom, and tetravalent by 0.4. So it can make americium divalent where it really isn't.", "The ground state's moments on americium are the spins alone, without the orbital moments that spin–orbit coupling brings. In trivalent americium, the usual kind, the orbital moment cancels the spin, so americium may really have no moment.", "r²SCAN puts the filled 5f levels of americium too high and the empty ones too low, which can close a gap, and then makes its magnetic order unreliable.", "r²SCAN+U can choose the wrong magnetic order, or give one to a crystal that really has none."], "caution": "The crystal's structure or ground state is in some doubt; see the notes after the results.", "values": {"band_gap_eV": 0.67, "gap_type": "indirect", "valence_top_at": "near k = (1.13, 0, −0.23)", "conduction_bottom_at": "zone-boundary point k = (0.5, 0.5, 0)", "least_direct_gap_eV": 0.73, "least_direct_gap_at": "zone-boundary point k = (0.5, 0.5, 0)", "band_gap_with_spin_orbit_eV": null, "sizes_of_the_largest_moments_within_atomic_spheres_μB": {"Am": 4.79}}, "structure": {"cell": {"a": 9.733, "b": 5.626, "c": 6.119, "beta": 120.51}, "sites": [["Co", "2a", 0, 0, 0], ["Co", "2b", 0, 0.5, 0], ["Co", "4e", 0.25, 0.25, 0], ["Am", "2c", 0, 0, 0.5], ["O", "4i", 0.2253, 0, 0.1839], ["O", "4i", 0.2711, 0, 0.8082], ["O", "8j", 0.0233, 0.2459, 0.8085]], "relaxed_in": "r²SCAN+U (U = 2.3 eV on Co)", "starting_structure": "a guess, made by putting other elements into another crystal's structure, with its cell estimated from like compounds, by learned potentials and a fit to DFT's volumes"}, "ground_state": {"method": "r²SCAN+U", "program": "our DFT code", "energy_above_hull_meV_per_atom": 150, "band_gap_eV": 0.0, "band_gap_with_spin_orbit_eV": 0.0, "magnetic_order": "ferromagnetic"}, "notes_on_the_results": {"notes": ["Both edges belong to the majority spin.", "The structure was relaxed as a metal's, since r²SCAN+U leaves it no gap.", "The remaining notes are on the crystal's structure and ground state.", "The crystal's relaxation began in space group R-3m with 13 atoms in the primitive cell, and didn't keep that symmetry.", "The crystal comes out as a metal with its U, which suits insulators: a U favours moments, and an order of charges or orbitals that would open a gap can be missed.", "Spin–orbit coupling takes the ground state's density of states at the Fermi level from 0.33 to 0.26 per eV per atom."]}, "run_times": {"this_property": ["Our DFT code, HSE06 single point with band energies, 3 runs (13 atoms, 5×5×5 k-mesh, spin-polarised): from 6.2 min (bands at 7 k-points) to 12 min (bands at 8 k-points) on 16 vCPUs (Intel Xeon), summing to 25 min.", "Our DFT code, PBEsol+U single point, 6 runs (13 atoms, 3×3×3 k-mesh, spin-polarised): 14 to 25 s each on 4 vCPUs (Intel Xeon), summing to 1.9 min.", "Our DFT code, PBEsol+U search for the lowest filling of the orbitals (13 atoms, 3×3×3 k-mesh, spin-polarised, light settings): 5.0 min on 4 vCPUs (Intel Xeon).", "Together these used 7.2 vCPU-hours."]}}